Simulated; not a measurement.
{"material": "amorphous Al₀.₈Si₀.₂O₀.₉₇N₀.₄₂ on Si", "family": "amorphous insulators on silicon, germanium and other cubic channels", "design": {"channel": "Si", "host": "Al", "guest": "Si", "share": 0.2, "nitrogen": 0.3}, "what": "one periodic stack of amorphous Al₀.₈Si₀.₂O₀.₉₇N₀.₄₂ and Si(001), with two interfaces", "formula": "Al48N30O67Si100", "method": "A stack is periodic, with two abrupt interfaces on Si(001), and has no native oxide, interlayer, hydrogen or fixed charge. The insulator has just enough extra anions to take the electrons of the faces' cut bonds. The insulator was melted and quenched between the faces by the learned potential PET-MAD, with every mass set to 25 u, under restraints that keep the channel whole, its back bonds free of anions, the anions apart and the film unpolarised. Then r²SCAN relaxed it for up to about eight steps at one k-point, with the channel's inner planes held, and lined up the two sides by the potentials at their atoms. The insulator's edges are medians over 6 cells of the glass alone, which PET-MAD quenched and r²SCAN relaxed. They are from PBE0 with 1/ε∞ of exact exchange, in one snapshot of PET-MAD's zero-point and 300 K vibrations. The channel's edges are HSE06's at r²SCAN's lattice, with the valence edge raised as spin–orbit coupling raises r²SCAN's. The code is our DFT code, but for the channel's lattice and spin–orbit shift and the glass's ε∞, which are VASP's.", "check_against_measurements": {"summary": "This method failed its check, against internal photoemission from one group on 12 channels and photoemission from seven groups on silicon. Between channels, a change in the insulator's conduction edge over the channel's valence edge was 0.68 eV off (root mean square), where 0.5 was allowed and predicting no change gives 0.70. A change of insulator was 0.69 eV off for electrons, against 0.64, and 0.87 for holes, against 0.92. Without silica, both were about twice as far off as predicting no change. Against internal photoemission, the conduction edges of insulators other than silica lay 0.5 eV too low on silicon, on average, and 0.5 eV too high on germanium. Barriers for holes were 0.7 eV too high on average, and Al₂O₃'s and HfO₂'s on silicon 0.9 to 2.3 eV too high. Nine of the alloy channels weren't compared, SiGe among them. The channel's gap, which the barrier for electrons subtracts, is unchecked, as are the density, the permittivity and the bonds.", "properties": {}}, "caveats": ["The potential feels no long-range field, and it sets where the ions near the interface end up, and so the interface's dipole. Melting eight pairs again in r²SCAN moved their mean barriers by up to 0.7 eV, and the standard errors leave that out.", "A stack has a gap if r²SCAN gives it over 0.3 eV at its one k-point. The others are averaged in, and the mean is unsound if they are the majority.", "By our own rule, a cell is partly crystallised if its cations' strongest Bragg peak is over half a perfect crystal's. Glassy ones have 0.15 to 0.4 of it, and some lie between.", "The hybrid's gaps of these glasses can miss those of real films by about 2 eV either way. Silica's is 9.9 eV against a measured 8.9 (Afanas'ev and Stesmans, 2000)."], "why_null": "On silicon, melts by this potential put the conduction edges of Al₂O₃, AlN and ZrO₂ 0.9 to 1.7 eV below those from internal photoemission, so such melts' barriers are left null where the cations are mostly Al or mostly Zr.", "against_photoemission": "This very pair wasn't compared. In the check's Al₂O₃ on Si, the insulator's conduction edge over the channel's valence edge is 1.37 eV below the median of 4 series of measurements (whose values span 0.6 eV), and the barrier for holes is 1.87 eV above the median of 6 series of measurements (whose values span 1.0 eV). Nitrogen moves the valence edge, and this design may miss by another amount.", "this_stack": {"electron_barrier_ev": null, "hole_barrier_ev": null, "r2scan_gap_at_one_k_point_ev": 0.1}, "mean_of_all_stacks": {"electron_barrier_ev": null, "hole_barrier_ev": null, "percent_with_a_gap": 70.0}, "partly_crystallised": false, "strongest_bragg_peak_of_the_cations": 0.164, "mean_atom_of_the_channel_faces": {"bonds_to_insulator_anions": 1.75, "bonds_to_insulator_cations": 0.125, "bonds_along_the_face": 0.25, "share_with_under_four_bonds": 0.0}, "largest_force_left_ev_angstrom": 0.052, "quench_ps": 14.1, "structure_from_learned_potential": {"lattice_angstrom": [[10.88, 0.0, 0.0], [0.0, 10.88, 0.0], [0.0, 0.0, 31.339]], "sites_fractional": [["Si", 0.0493, 0.038, 0.4284], ["Si", 0.2016, 0.2056, 0.4241], ["Si", 0.0261, 0.5181, 0.4319], ["Si", 0.2402, 0.7148, 0.4359], ["Si", 0.5292, 0.0205, 0.4371], ["Si", 0.728, 0.2368, 0.4383], ["Si", 0.5366, 0.5242, 0.4415], ["Si", 0.7476, 0.7386, 0.4463], ["Si", 0.127, 0.3767, 0.3865], ["Si", 0.3796, 0.1214, 0.3927], ["Si", 0.1347, 0.8684, 0.3917], ["Si", 0.3832, 0.6143, 0.3926], ["Si", 0.625, 0.3758, 0.3929], ["Si", 0.878, 0.1308, 0.3936], ["Si", 0.6363, 0.8723, 0.3956], ["Si", 0.8763, 0.6319, 0.3929], ["Si", 0.996, 0.2521, 0.3464], ["Si", 0.2555, 0.9971, 0.3476], ["Si", 0.0001, 0.7528, 0.348], ["Si", 0.2566, 0.5002, 0.3463], ["Si", 0.4986, 0.2526, 0.3485], ["Si", 0.7534, 0.0008, 0.3495], ["Si", 0.5038, 0.7515, 0.3504], ["Si", 0.7529, 0.5017, 0.3493], ["Si", 0.125, 0.125, 0.3038], ["Si", 0.375, 0.375, 0.3038], ["Si", 0.125, 0.625, 0.3038], ["Si", 0.375, 0.875, 0.3038], ["Si", 0.625, 0.125, 0.3038], ["Si", 0.875, 0.375, 0.3038], ["Si", 0.625, 0.625, 0.3038], ["Si", 0.875, 0.875, 0.3038], ["Si", 0.0, 0.0, 0.2604], ["Si", 0.25, 0.25, 0.2604], ["Si", 0.0, 0.5, 0.2604], ["Si", 0.25, 0.75, 0.2604], ["Si", 0.5, 0.0, 0.2604], ["Si", 0.75, 0.25, 0.2604], ["Si", 0.5, 0.5, 0.2604], ["Si", 0.75, 0.75, 0.2604], ["Si", 0.125, 0.375, 0.217], ["Si", 0.375, 0.125, 0.217], ["Si", 0.125, 0.875, 0.217], ["Si", 0.375, 0.625, 0.217], ["Si", 0.625, 0.375, 0.217], ["Si", 0.875, 0.125, 0.217], ["Si", 0.625, 0.875, 0.217], ["Si", 0.875, 0.625, 0.217], ["Si", 0.0, 0.25, 0.1736], ["Si", 0.25, 0.0, 0.1736], ["Si", 0.0, 0.75, 0.1736], ["Si", 0.25, 0.5, 0.1736], ["Si", 0.5, 0.25, 0.1736], ["Si", 0.75, 0.0, 0.1736], ["Si", 0.5, 0.75, 0.1736], ["Si", 0.75, 0.5, 0.1736], ["Si", 0.125, 0.125, 0.1302], ["Si", 0.375, 0.375, 0.1302], ["Si", 0.125, 0.625, 0.1302], ["Si", 0.375, 0.875, 0.1302], ["Si", 0.625, 0.125, 0.1302], ["Si", 0.875, 0.375, 0.1302], ["Si", 0.625, 0.625, 0.1302], ["Si", 0.875, 0.875, 0.1302], ["Si", 0.0064, 0.9941, 0.0833], ["Si", 0.2474, 0.2494, 0.0841], ["Si", 0.9925, 0.5033, 0.0874], ["Si", 0.2528, 0.7479, 0.0852], ["Si", 0.4957, 0.0039, 0.0885], ["Si", 0.7436, 0.2607, 0.0896], ["Si", 0.4931, 0.5058, 0.0844], ["Si", 0.7525, 0.7504, 0.0852], ["Si", 0.109, 0.3754, 0.0445], ["Si", 0.3803, 0.123, 0.0409], ["Si", 0.1389, 0.8621, 0.0358], ["Si", 0.3718, 0.6293, 0.037], ["Si", 0.6213, 0.3803, 0.0428], ["Si", 0.869, 0.1347, 0.0502], ["Si", 0.6252, 0.8855, 0.0469], ["Si", 0.8735, 0.623, 0.0396], ["Si", 0.9544, 0.2726, 0.0003], ["Si", 0.2971, 0.9712, 0.9927], ["Si", 0.0247, 0.7067, 0.9924], ["Si", 0.2186, 0.5018, 0.9979], ["Si", 0.5434, 0.2171, 0.001], ["Si", 0.7115, 0.0545, 0.0091], ["Si", 0.5075, 0.7755, 0.9979], ["Si", 0.7557, 0.485, 0.9945], ["O", 0.447, 0.1992, 0.4922], ["O", 0.451, 0.3538, 0.6382], ["N", 0.9135, 0.2445, 0.6235], ["O", 0.7977, 0.1735, 0.8158], ["Si", 0.2434, 0.6812, 0.6594], ["Al", 0.759, 0.1984, 0.6462], ["O", 0.375, 0.6299, 0.7644], ["N", 0.9395, 0.9737, 0.8992], ["O", 0.3157, 0.8713, 0.5505], ["N", 0.1519, 0.7745, 0.7833], ["O", 0.7471, 0.3152, 0.4808], ["O", 0.494, 0.5284, 0.5744], ["Si", 0.1124, 0.6512, 0.749], ["Si", 0.7929, 0.7353, 0.8294], ["N", 0.3212, 0.2466, 0.8929], ["Si", 0.0513, 0.0032, 0.8595], ["Al", 0.9558, 0.1794, 0.5713], ["O", 0.9198, 0.8127, 0.8238], ["O", 0.2803, 0.5379, 0.6384], ["O", 0.8877, 0.3237, 0.5488], ["O", 0.9499, 0.4304, 0.4632], ["Si", 0.6485, 0.9761, 0.6619], ["Al", 0.4057, 0.2335, 0.8414], ["N", 0.2169, 0.0403, 0.9531], ["Al", 0.8736, 0.9188, 0.6063], ["Si", 0.2378, 0.2486, 0.5865], ["N", 0.3014, 0.3655, 0.557], ["N", 0.846, 0.3646, 0.9775], ["N", 0.596, 0.1319, 0.6545], ["Al", 0.3177, 0.3904, 0.6722], ["O", 0.8209, 0.6973, 0.6759], ["O", 0.4959, 0.7718, 0.8988], ["N", 0.5886, 0.8578, 0.6336], ["O", 0.8972, 0.5355, 0.6124], ["O", 0.0807, 0.7954, 0.5381], ["Al", 0.8688, 0.6863, 0.6213], ["Al", 0.5706, 0.4524, 0.6191], ["N", 0.9097, 0.3794, 0.7749], ["O", 0.6121, 0.7149, 0.9676], ["O", 0.005, 0.0343, 0.8109], ["O", 0.591, 0.592, 0.8673], ["O", 0.3544, 0.1085, 0.814], ["Al", 0.0968, 0.6345, 0.5149], ["Al", 0.332, 0.7692, 0.7885], ["Al", 0.1547, 0.7381, 0.8442], ["N", 0.4249, 0.8904, 0.9704], ["O", 0.7619, 0.1974, 0.9004], ["Al", 0.6516, 0.6637, 0.9156], ["O", 0.4163, 0.5108, 0.9147], ["O", 0.4851, 0.9672, 0.4838], ["O", 0.0477, 0.682, 0.8824], ["Si", 0.7105, 0.2308, 0.8517], ["O", 0.9265, 0.4698, 0.8962], ["Si", 0.2119, 0.7808, 0.567], ["O", 0.0065, 0.2009, 0.9592], ["N", 0.1196, 0.1744, 0.5622], ["O", 0.3761, 0.7221, 0.676], ["N", 0.8378, 0.7935, 0.4879], ["O", 0.9702, 0.8128, 0.6351], ["Al", 0.6267, 0.1383, 0.7168], ["Al", 0.0459, 0.2676, 0.6579], ["O", 0.6231, 0.9713, 0.9116], ["O", 0.2076, 0.7659, 0.6176], ["Al", 0.9071, 0.0475, 0.6965], ["N", 0.8043, 0.0157, 0.6482], ["Si", 0.7115, 0.6054, 0.6918], ["O", 0.6854, 0.7936, 0.8007], ["O", 0.1463, 0.8909, 0.8597], ["N", 0.3081, 0.663, 0.8404], ["Al", 0.5287, 0.736, 0.6658], ["Al", 0.4294, 0.63, 0.8798], ["O", 0.4253, 0.4362, 0.7161], ["Al", 0.506, 0.5639, 0.7428], ["O", 0.2805, 0.3885, 0.9734], ["N", 0.9519, 0.9136, 0.7269], ["Si", 0.8485, 0.3488, 0.7237], ["O", 0.4464, 0.8816, 0.7742], ["O", 0.9168, 0.0106, 0.5608], ["N", 0.1497, 0.5135, 0.7715], ["N", 0.6017, 0.6914, 0.7195], ["O", 0.9577, 0.6621, 0.7465], ["O", 0.3564, 0.3655, 0.8067], ["Al", 0.4363, 0.3278, 0.5243], ["N", 0.1296, 0.6175, 0.4577], ["Al", 0.8278, 0.678, 0.5327], ["Al", 0.0912, 0.3722, 0.7472], ["Al", 0.805, 0.3837, 0.9201], ["O", 0.2873, 0.0463, 0.7289], ["O", 0.944, 0.768, 0.955], ["Al", 0.1505, 0.2911, 0.8754], ["N", 0.7896, 0.208, 0.7092], ["O", 0.009, 0.3009, 0.8444], ["N", 0.0394, 0.0207, 0.4826], ["Al", 0.8526, 0.39, 0.6002], ["Al", 0.6045, 0.8398, 0.7543], ["O", 0.2318, 0.6304, 0.5515], ["O", 0.7151, 0.518, 0.9423], ["N", 0.7913, 0.7799, 0.5792], ["N", 0.1292, 0.6858, 0.6955], ["Al", 0.0555, 0.0685, 0.9363], ["O", 0.4898, 0.4698, 0.4911], ["Al", 0.9564, 0.2034, 0.8017], ["N", 0.7712, 0.4841, 0.7159], ["O", 0.167, 0.4453, 0.8865], ["O", 0.7468, 0.3819, 0.8581], ["O", 0.5081, 0.2747, 0.955], ["Al", 0.3227, 0.5128, 0.5812], ["O", 0.3405, 0.1499, 0.603], ["O", 0.6066, 0.994, 0.5552], ["Al", 0.0052, 0.8842, 0.7801], ["O", 0.3283, 0.7657, 0.4732], ["O", 0.9549, 0.5763, 0.5279], ["Si", 0.4876, 0.9117, 0.9178], ["Al", 0.4228, 0.8375, 0.5103], ["Al", 0.487, 0.2014, 0.6158], ["O", 0.5053, 0.1879, 0.7499], ["N", 0.8129, 0.581, 0.8179], ["Al", 0.2942, 0.5227, 0.8018], ["Al", 0.8474, 0.4252, 0.5067], ["Al", 0.4695, 0.344, 0.763], ["O", 0.219, 0.3098, 0.7108], ["N", 0.112, 0.5893, 0.9692], ["Al", 0.6584, 0.503, 0.8277], ["N", 0.5773, 0.4604, 0.7814], ["O", 0.7021, 0.3569, 0.621], ["Al", 0.135, 0.1346, 0.5084], ["Al", 0.3858, 0.3643, 0.9321], ["O", 0.6156, 0.5857, 0.6494], ["O", 0.7799, 0.7431, 0.8844], ["N", 0.6291, 0.6383, 0.4612], ["O", 0.7991, 0.0183, 0.9693], ["Al", 0.9349, 0.7964, 0.9007], ["O", 0.5665, 0.231, 0.8451], ["N", 0.6334, 0.9685, 0.7174], ["Al", 0.1741, 0.1494, 0.7236], ["O", 0.9879, 0.3671, 0.6993], ["O", 0.7315, 0.5403, 0.5318], ["O", 0.5414, 0.2417, 0.5626], ["Al", 0.5754, 0.5883, 0.5233], ["O", 0.6429, 0.1145, 0.4514], ["Al", 0.9524, 0.9082, 0.5141], ["Al", 0.4005, 0.0476, 0.7666], ["Al", 0.9069, 0.4344, 0.8387], ["Si", 0.2787, 0.0951, 0.9055], ["Al", 0.7723, 0.0349, 0.9159], ["Al", 0.5388, 0.1083, 0.5255], ["Al", 0.0689, 0.5432, 0.9126], ["Al", 0.9731, 0.7763, 0.6933], ["O", 0.2052, 0.2358, 0.4748], ["O", 0.054, 0.1241, 0.6851], ["O", 0.3887, 0.9991, 0.8933], ["N", 0.1316, 0.1194, 0.8828], ["O", 0.5408, 0.749, 0.5374], ["O", 0.1852, 0.3134, 0.632], ["Al", 0.6271, 0.8472, 0.576], ["O", 0.0841, 0.2147, 0.7657], ["Al", 0.8586, 0.5442, 0.7635]]}, "structure_after_r2scan": {"lattice_angstrom": [[10.88, 0.0, 0.0], [0.0, 10.88, 0.0], [0.0, 0.0, 31.339]], "sites_fractional": [["Si", 0.0467, 0.0368, 0.4284], ["Si", 0.2006, 0.2024, 0.4248], ["Si", 0.0248, 0.5155, 0.4329], ["Si", 0.2376, 0.7135, 0.4363], ["Si", 0.5265, 0.0212, 0.4375], ["Si", 0.7259, 0.2363, 0.4381], ["Si", 0.5334, 0.5233, 0.4419], ["Si", 0.7452, 0.7371, 0.4469], ["Si", 0.1272, 0.3751, 0.3868], ["Si", 0.3786, 0.1214, 0.392], ["Si", 0.1331, 0.8676, 0.3917], ["Si", 0.3818, 0.6134, 0.3925], ["Si", 0.6223, 0.3757, 0.3928], ["Si", 0.8765, 0.13, 0.3932], ["Si", 0.633, 0.8711, 0.3949], ["Si", 0.875, 0.6298, 0.3925], ["Si", 0.9956, 0.2515, 0.3468], ["Si", 0.2542, 0.9957, 0.3478], ["Si", 0.9997, 0.7516, 0.3483], ["Si", 0.2554, 0.4996, 0.3467], ["Si", 0.4983, 0.2518, 0.3484], ["Si", 0.7524, 0.0002, 0.3497], ["Si", 0.5022, 0.7499, 0.3503], ["Si", 0.7511, 0.5009, 0.3494], ["Si", 0.125, 0.125, 0.3038], ["Si", 0.375, 0.375, 0.3038], ["Si", 0.125, 0.625, 0.3038], ["Si", 0.375, 0.875, 0.3038], ["Si", 0.625, 0.125, 0.3038], ["Si", 0.875, 0.375, 0.3038], ["Si", 0.625, 0.625, 0.3038], ["Si", 0.875, 0.875, 0.3038], ["Si", 0.0, 0.0, 0.2604], ["Si", 0.25, 0.25, 0.2604], ["Si", 0.0, 0.5, 0.2604], ["Si", 0.25, 0.75, 0.2604], ["Si", 0.5, 0.0, 0.2604], ["Si", 0.75, 0.25, 0.2604], ["Si", 0.5, 0.5, 0.2604], ["Si", 0.75, 0.75, 0.2604], ["Si", 0.125, 0.375, 0.217], ["Si", 0.375, 0.125, 0.217], ["Si", 0.125, 0.875, 0.217], ["Si", 0.375, 0.625, 0.217], ["Si", 0.625, 0.375, 0.217], ["Si", 0.875, 0.125, 0.217], ["Si", 0.625, 0.875, 0.217], ["Si", 0.875, 0.625, 0.217], ["Si", 0.0, 0.25, 0.1736], ["Si", 0.25, 0.0, 0.1736], ["Si", 0.0, 0.75, 0.1736], ["Si", 0.25, 0.5, 0.1736], ["Si", 0.5, 0.25, 0.1736], ["Si", 0.75, 0.0, 0.1736], ["Si", 0.5, 0.75, 0.1736], ["Si", 0.75, 0.5, 0.1736], ["Si", 0.125, 0.125, 0.1302], ["Si", 0.375, 0.375, 0.1302], ["Si", 0.125, 0.625, 0.1302], ["Si", 0.375, 0.875, 0.1302], ["Si", 0.625, 0.125, 0.1302], ["Si", 0.875, 0.375, 0.1302], ["Si", 0.625, 0.625, 0.1302], ["Si", 0.875, 0.875, 0.1302], ["Si", 0.0059, 0.9951, 0.0837], ["Si", 0.2473, 0.2486, 0.0843], ["Si", 0.992, 0.5048, 0.0868], ["Si", 0.2505, 0.7481, 0.0848], ["Si", 0.4943, 0.0035, 0.0885], ["Si", 0.7436, 0.2625, 0.0897], ["Si", 0.4927, 0.5054, 0.0847], ["Si", 0.7513, 0.7512, 0.0856], ["Si", 0.1064, 0.3714, 0.0452], ["Si", 0.3776, 0.1221, 0.041], ["Si", 0.1343, 0.8633, 0.0358], ["Si", 0.3697, 0.6274, 0.0375], ["Si", 0.6186, 0.3793, 0.043], ["Si", 0.868, 0.134, 0.0509], ["Si", 0.6242, 0.8848, 0.0471], ["Si", 0.8694, 0.6237, 0.0395], ["Si", 0.9541, 0.2712, 0.0005], ["Si", 0.2951, 0.97, 0.9928], ["Si", 0.0203, 0.7074, 0.992], ["Si", 0.2165, 0.5015, 0.9977], ["Si", 0.5401, 0.2163, 0.0017], ["Si", 0.7079, 0.0555, 0.0101], ["Si", 0.5058, 0.7736, 0.9984], ["Si", 0.7532, 0.483, 0.9947], ["O", 0.4535, 0.2, 0.4909], ["O", 0.4444, 0.3519, 0.6385], ["N", 0.9073, 0.242, 0.6237], ["O", 0.7938, 0.169, 0.8176], ["Si", 0.2369, 0.6792, 0.659], ["Al", 0.7529, 0.1952, 0.6463], ["O", 0.366, 0.6297, 0.7634], ["N", 0.9335, 0.9749, 0.8997], ["O", 0.3111, 0.869, 0.5504], ["N", 0.1458, 0.7725, 0.7841], ["O", 0.7451, 0.3145, 0.4804], ["O", 0.4885, 0.5259, 0.5747], ["Si", 0.1073, 0.6495, 0.7491], ["Si", 0.7858, 0.7333, 0.8298], ["N", 0.3172, 0.2448, 0.8931], ["Si", 0.0459, 0.0008, 0.8599], ["Al", 0.9501, 0.1777, 0.5713], ["O", 0.913, 0.8118, 0.8256], ["O", 0.2724, 0.5358, 0.6381], ["O", 0.8827, 0.3218, 0.549], ["O", 0.9499, 0.426, 0.4636], ["Si", 0.6423, 0.9739, 0.6617], ["Al", 0.3998, 0.2319, 0.8412], ["N", 0.2151, 0.0383, 0.9531], ["Al", 0.8691, 0.9168, 0.6065], ["Si", 0.2323, 0.2466, 0.5862], ["N", 0.2966, 0.3625, 0.5564], ["N", 0.8451, 0.3635, 0.9787], ["N", 0.5896, 0.1297, 0.6547], ["Al", 0.31, 0.3881, 0.6719], ["O", 0.8149, 0.6952, 0.6762], ["O", 0.4925, 0.769, 0.8999], ["N", 0.5836, 0.8555, 0.6332], ["O", 0.8894, 0.5339, 0.6119], ["O", 0.0757, 0.793, 0.538], ["Al", 0.8635, 0.6843, 0.6218], ["Al", 0.5647, 0.4497, 0.6196], ["N", 0.9023, 0.3763, 0.7751], ["O", 0.6096, 0.7114, 0.9684], ["O", 0.0013, 0.0317, 0.8114], ["O", 0.5857, 0.5889, 0.8675], ["O", 0.3484, 0.1059, 0.8144], ["Al", 0.0917, 0.6327, 0.5151], ["Al", 0.3258, 0.7675, 0.7887], ["Al", 0.15, 0.734, 0.8446], ["N", 0.4239, 0.8891, 0.9713], ["O", 0.7569, 0.2008, 0.9017], ["Al", 0.6468, 0.6602, 0.9158], ["O", 0.412, 0.5106, 0.916], ["O", 0.481, 0.9667, 0.4838], ["O", 0.042, 0.6761, 0.8823], ["Si", 0.7047, 0.23, 0.8522], ["O", 0.9198, 0.4649, 0.8966], ["Si", 0.2072, 0.7783, 0.5668], ["O", 0.0073, 0.1989, 0.9599], ["N", 0.1138, 0.1716, 0.5623], ["O", 0.3704, 0.7198, 0.6749], ["N", 0.8342, 0.7912, 0.4883], ["O", 0.9641, 0.8108, 0.6356], ["Al", 0.6197, 0.1362, 0.7166], ["Al", 0.0404, 0.2649, 0.6579], ["O", 0.6211, 0.9699, 0.9119], ["O", 0.2006, 0.7635, 0.6173], ["Al", 0.9003, 0.0449, 0.6968], ["N", 0.7983, 0.0133, 0.6482], ["Si", 0.7052, 0.6036, 0.6921], ["O", 0.679, 0.7933, 0.8012], ["O", 0.1371, 0.8854, 0.8618], ["N", 0.3042, 0.6604, 0.8403], ["Al", 0.5231, 0.735, 0.6657], ["Al", 0.4248, 0.6281, 0.88], ["O", 0.4169, 0.4346, 0.7159], ["Al", 0.4973, 0.5634, 0.7421], ["O", 0.2795, 0.3868, 0.9748], ["N", 0.9445, 0.9115, 0.7276], ["Si", 0.842, 0.3464, 0.7237], ["O", 0.4399, 0.8803, 0.7748], ["O", 0.9124, 0.0081, 0.5609], ["N", 0.143, 0.5111, 0.7715], ["N", 0.5956, 0.6903, 0.7196], ["O", 0.9525, 0.6607, 0.7467], ["O", 0.3503, 0.3632, 0.8065], ["Al", 0.4323, 0.3256, 0.524], ["N", 0.1259, 0.6175, 0.4577], ["Al", 0.8228, 0.6749, 0.5331], ["Al", 0.0845, 0.3695, 0.747], ["Al", 0.7998, 0.378, 0.9204], ["O", 0.2811, 0.0438, 0.7291], ["O", 0.9425, 0.7681, 0.954], ["Al", 0.1453, 0.2882, 0.876], ["N", 0.7829, 0.2054, 0.7093], ["O", 0.0055, 0.299, 0.8444], ["N", 0.0358, 0.0173, 0.4826], ["Al", 0.8461, 0.3873, 0.6004], ["Al", 0.5979, 0.8385, 0.7544], ["O", 0.2273, 0.6282, 0.5511], ["O", 0.7104, 0.5132, 0.9428], ["N", 0.7871, 0.7776, 0.5793], ["N", 0.1239, 0.6848, 0.6956], ["Al", 0.0533, 0.0658, 0.9365], ["O", 0.4854, 0.4702, 0.4911], ["Al", 0.9512, 0.2011, 0.8019], ["N", 0.7654, 0.4825, 0.7162], ["O", 0.162, 0.4399, 0.8896], ["O", 0.7407, 0.3802, 0.8571], ["O", 0.5043, 0.2724, 0.9555], ["Al", 0.317, 0.5093, 0.5811], ["O", 0.3344, 0.1471, 0.6026], ["O", 0.6061, 0.9917, 0.5545], ["Al", 0.9987, 0.8817, 0.7807], ["O", 0.3269, 0.7638, 0.4732], ["O", 0.9496, 0.5732, 0.527], ["Si", 0.4857, 0.9102, 0.918], ["Al", 0.4193, 0.8365, 0.5105], ["Al", 0.4801, 0.1991, 0.6162], ["O", 0.4992, 0.1863, 0.7502], ["N", 0.8072, 0.5794, 0.8179], ["Al", 0.2891, 0.5208, 0.8011], ["Al", 0.8456, 0.4239, 0.507], ["Al", 0.463, 0.3431, 0.7625], ["O", 0.2115, 0.3066, 0.7103], ["N", 0.1068, 0.5869, 0.9704], ["Al", 0.6518, 0.5017, 0.827], ["N", 0.5682, 0.461, 0.7811], ["O", 0.6959, 0.3546, 0.6212], ["Al", 0.1315, 0.1302, 0.5088], ["Al", 0.3818, 0.3623, 0.9322], ["O", 0.6089, 0.5829, 0.6499], ["O", 0.7741, 0.7399, 0.8848], ["N", 0.6275, 0.6368, 0.4602], ["O", 0.7946, 0.0234, 0.9698], ["Al", 0.9311, 0.7958, 0.899], ["O", 0.5607, 0.2282, 0.8458], ["N", 0.6259, 0.9664, 0.7173], ["Al", 0.1669, 0.1462, 0.7236], ["O", 0.9813, 0.3641, 0.6993], ["O", 0.726, 0.5383, 0.5314], ["O", 0.5355, 0.2389, 0.5631], ["Al", 0.5696, 0.5856, 0.5245], ["O", 0.644, 0.1113, 0.4498], ["Al", 0.9482, 0.906, 0.5144], ["Al", 0.3943, 0.046, 0.7667], ["Al", 0.9011, 0.4311, 0.8387], ["Si", 0.2759, 0.0931, 0.9055], ["Al", 0.7697, 0.0356, 0.9162], ["Al", 0.5374, 0.1074, 0.5261], ["Al", 0.0608, 0.539, 0.913], ["Al", 0.9673, 0.7746, 0.6939], ["O", 0.2078, 0.2287, 0.4756], ["O", 0.0471, 0.1214, 0.6852], ["O", 0.3858, 0.9966, 0.8938], ["N", 0.1283, 0.116, 0.8831], ["O", 0.5367, 0.7468, 0.5372], ["O", 0.1794, 0.3112, 0.6317], ["Al", 0.6237, 0.8452, 0.576], ["O", 0.0771, 0.2119, 0.7655], ["Al", 0.8538, 0.5422, 0.7635]]}, "definitions": "The barrier for holes is the channel's valence edge less the insulator's, and that for electrons is the insulator's conduction edge less the channel's. By our own rule, the glass's valence edge passes over one filled level for every 20 anions, which in oxides usually puts it 0.2 to 0.7 eV under the highest, and with nitrogen can put it further. Its conduction edge passes over up to as many empty levels that are spread over fewer than ten atoms.", "run_times": ["r²SCAN and HSE06 on the channel's crystal in our DFT code (8 atoms): 26 s on 16 vCPUs (Intel Xeon).", "melt, quench and vibrations of the glass with PET-MAD, 6 runs (127 atoms): 1,505 to 2,962 s each on 4 vCPUs (AMD EPYC, Intel Xeon).", "r²SCAN relaxation of the glass in our DFT code, 6 runs (127 atoms): 155 to 329 s each on 16 vCPUs (Intel Xeon).", "levels of the glass in our DFT code, once with HSE06 and twice with dielectric-dependent PBE0, 6 runs (127 atoms): 204 to 456 s each on 16 vCPUs (Intel Xeon).", "melt and quench of the insulator on the channel with PET-MAD, 10 runs (245 atoms): 683 to 1,136 s each on 16 vCPUs (AMD EPYC, Intel Xeon).", "r²SCAN relaxation of the stack in our DFT code, 10 runs (245 atoms): 133 to 313 s each on 16 vCPUs (Intel Xeon)."]}